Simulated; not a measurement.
{"series": "Displacing an atom X, bonded to 4 A, in crystals AX of the zinc blende structure, with the kick's direction fixed (about 3° off [−1 −1 −1], 3° from pointing at a bonded neighbour)", "what_changes": "the crystal", "about": "These values are gathered from the members' own records, and the series may have further members that aren't given here. A pair of members is compared in the methods that have both. The methods disagree on it if two put it in opposite orders, each by more than any stated margin, and it's otherwise too close to tell if one is within that margin. Signs are counted likewise. A percentage is null where the mean size is within the margin. Agreement between methods doesn't show that they're right.", "quantities": [{"quantity": "the threshold displacement energy for any lasting damage, in eV", "methods_and_checks": ["Molecular dynamics in r²SCAN, in VASP, from rest, in cells of about 140 to 200 atoms. The damage may be among any of the crystal's elements, and not only the struck one. In tetrahedral semiconductors this method passed its check against measurements. It sets r²SCAN's least threshold for a vacancy and an interstitial, over 10 to 16 directions, against one study's least threshold for each atom, as measured by irradiation with electrons: Si in Si, 10.4 against 12.9 eV (−19%, Loferski and Rappaport, Phys. Rev. 111, 432 (1958)); Ge in Ge, 9.52 against 14.5 eV (−34%, Loferski and Rappaport, Phys. Rev. 111, 432 (1958)); C in diamond, 31.1 against 35 eV (−11%, Phys. Rev. B 14, 3690 (1976)); C in SiC (3C), 18 against 21 eV (−14%, Limoge, C. R. Physique 9, 370 (2008)); As in GaAs, 10.4 against 10 eV (+4%, Barry et al., IEEE Trans. Nucl. Sci. 37, 1726 (1990)); P in InP, 10.4 against 8 eV (+30%, Massarani and Bourgoin, Phys. Rev. B 34, 2470 (1986)); Ga in GaN, 23.7 against 19 eV (+25%, IEEE Trans. Nucl. Sci. (2002)). The median error is 19%, against a pass mark of 25%. Of the 13 pairs whose measured values differ by a factor of 1.5 or more, 11 are in the right order, against a mark of 80%, and the error in their log ratios is 32% of those ratios' size, against a mark of 50%. Our rule for an empty site was changed after InP's first results had been seen. That is 7 of the 14 atoms that were planned, and the rest were left out for their cost and their little use in chips. Indium in InP wasn't among them, as its two measurements disagree (3 to 4 eV, and 6.7), but our 10.4 eV is at least 55% over both, and with 6.7 the pairs' order would just miss its mark. Our damage may be among any element and has to last only a picosecond or less, whereas a measurement is put down to one element, and sees only defects that last far longer."], "members": [{"member": "As in AlAs", "note": "The site that is emptied is one of Al.", "r²SCAN": 11.4}, {"member": "As in GaAs", "note": "The site that is emptied is one of Ga.", "r²SCAN": 10.4}, {"member": "C in SiC", "note": "The site that is emptied is one of Si.", "r²SCAN": 44.8}, {"member": "Ge in SiGe", "note": "This ordered crystal stands in for the alloy in chips, which is random.", "r²SCAN": 11.4}, {"member": "N in BN", "note": "The site that is emptied is one of B.", "r²SCAN": 93.0}, {"member": "P in GaP", "note": "The site that is emptied is one of Ga. At 13.1 eV a Ga–P distance fell to 1.59 Å, where these PAW files put two free atoms' energy 0.5 eV (4% of the kick) over that with all electrons. At 14.3 eV a Ga–P distance fell to 1.57 Å, where these PAW files put two free atoms' energy 0.6 eV (4% of the kick) over that with all electrons.", "r²SCAN": 13.7}, {"member": "P in InP", "note": "The site that is emptied is one of In. At 17.2 eV the total energy drifted by +0.9 eV, or 5% of the kick.", "r²SCAN": 16.4}, {"member": "Sb in AlSb", "note": "The site that is emptied is one of Al. The damage at 10.9 eV lies in a narrow window, since the next stronger kick that was tried, 11.9 eV, left none.", "r²SCAN": 10.4}, {"member": "Sb in GaSb", "note": "The site that is emptied is one of Ga.", "r²SCAN": 7.93}]}, {"quantity": "the threshold displacement energy for a vacancy and an interstitial, in eV", "methods_and_checks": ["Molecular dynamics in r²SCAN, in VASP, from rest, in cells of about 140 to 200 atoms. The damage may be among any of the crystal's elements, and not only the struck one. In tetrahedral semiconductors this method passed its check against measurements. It sets r²SCAN's least threshold for a vacancy and an interstitial, over 10 to 16 directions, against one study's least threshold for each atom, as measured by irradiation with electrons: Si in Si, 10.4 against 12.9 eV (−19%, Loferski and Rappaport, Phys. Rev. 111, 432 (1958)); Ge in Ge, 9.52 against 14.5 eV (−34%, Loferski and Rappaport, Phys. Rev. 111, 432 (1958)); C in diamond, 31.1 against 35 eV (−11%, Phys. Rev. B 14, 3690 (1976)); C in SiC (3C), 18 against 21 eV (−14%, Limoge, C. R. Physique 9, 370 (2008)); As in GaAs, 10.4 against 10 eV (+4%, Barry et al., IEEE Trans. Nucl. Sci. 37, 1726 (1990)); P in InP, 10.4 against 8 eV (+30%, Massarani and Bourgoin, Phys. Rev. B 34, 2470 (1986)); Ga in GaN, 23.7 against 19 eV (+25%, IEEE Trans. Nucl. Sci. (2002)). The median error is 19%, against a pass mark of 25%. Of the 13 pairs whose measured values differ by a factor of 1.5 or more, 11 are in the right order, against a mark of 80%, and the error in their log ratios is 32% of those ratios' size, against a mark of 50%. Our rule for an empty site was changed after InP's first results had been seen. That is 7 of the 14 atoms that were planned, and the rest were left out for their cost and their little use in chips. Indium in InP wasn't among them, as its two measurements disagree (3 to 4 eV, and 6.7), but our 10.4 eV is at least 55% over both, and with 6.7 the pairs' order would just miss its mark. Our damage may be among any element and has to last only a picosecond or less, whereas a measurement is put down to one element, and sees only defects that last far longer."], "members": [{"member": "As in AlAs", "note": "The site that is emptied is one of Al.", "r²SCAN": 11.4}, {"member": "As in GaAs", "note": "The site that is emptied is one of Ga.", "r²SCAN": 10.4}, {"member": "C in SiC", "note": "The site that is emptied is one of Si.", "r²SCAN": 44.8}, {"member": "Ge in SiGe", "note": "This ordered crystal stands in for the alloy in chips, which is random.", "r²SCAN": 11.4}, {"member": "N in BN", "note": "The site that is emptied is one of B.", "r²SCAN": 93.0}, {"member": "P in GaP", "note": "The site that is emptied is one of Ga. At 13.1 eV a Ga–P distance fell to 1.59 Å, where these PAW files put two free atoms' energy 0.5 eV (4% of the kick) over that with all electrons. At 14.3 eV a Ga–P distance fell to 1.57 Å, where these PAW files put two free atoms' energy 0.6 eV (4% of the kick) over that with all electrons.", "r²SCAN": 13.7}, {"member": "P in InP", "note": "The site that is emptied is one of In. At 17.2 eV the total energy drifted by +0.9 eV, or 5% of the kick.", "r²SCAN": 16.4}, {"member": "Sb in AlSb", "note": "The site that is emptied is one of Al. The damage at 10.9 eV lies in a narrow window, since the next stronger kick that was tried, 11.9 eV, left none.", "r²SCAN": 10.4}, {"member": "Sb in GaSb", "note": "The site that is emptied is one of Ga.", "r²SCAN": 7.93}]}, {"quantity": "the energy stored in the relaxed damage that the weakest damaging kick leaves, in eV", "methods_and_checks": ["Single points in VASP, without spin, on the damage that r²SCAN's molecular dynamics left, relaxed in r²SCAN. The members' damage may be of different kinds. These energies haven't been checked against measurements."], "members": [{"member": "As in AlAs", "note": "The site that is emptied is one of Al.", "r²SCAN": 5.43, "PBEsol": 4.61, "RPBE": 4.7, "HSE06": 5.48}, {"member": "As in GaAs", "note": "The site that is emptied is one of Ga.", "r²SCAN": 5.29, "PBEsol": 4.46, "RPBE": 4.44, "HSE06": 5.5}, {"member": "C in SiC", "note": "The site that is emptied is one of Si.", "r²SCAN": 14.46, "PBEsol": 13.8, "RPBE": 14.06, "HSE06": 14.75}, {"member": "Ge in SiGe", "note": "This ordered crystal stands in for the alloy in chips, which is random.", "r²SCAN": 7.41, "PBEsol": 5.76, "RPBE": 5.94, "HSE06": 7.59}, {"member": "N in BN", "note": "The site that is emptied is one of B.", "r²SCAN": 20.23, "PBEsol": 19.33, "RPBE": 19.53, "HSE06": 21.33}, {"member": "P in GaP", "note": "The site that is emptied is one of Ga. At 13.1 eV a Ga–P distance fell to 1.59 Å, where these PAW files put two free atoms' energy 0.5 eV (4% of the kick) over that with all electrons. At 14.3 eV a Ga–P distance fell to 1.57 Å, where these PAW files put two free atoms' energy 0.6 eV (4% of the kick) over that with all electrons.", "r²SCAN": 6.43, "PBEsol": 5.56, "RPBE": 5.65, "HSE06": 6.54}, {"member": "P in InP", "note": "The site that is emptied is one of In. At 17.2 eV the total energy drifted by +0.9 eV, or 5% of the kick.", "r²SCAN": 5.48, "PBEsol": 4.84, "RPBE": 4.85, "HSE06": 5.64}, {"member": "Sb in AlSb", "note": "The site that is emptied is one of Al. The damage at 10.9 eV lies in a narrow window, since the next stronger kick that was tried, 11.9 eV, left none.", "r²SCAN": 4.63, "PBEsol": 3.81, "RPBE": 3.88, "HSE06": 4.92}, {"member": "Sb in GaSb", "note": "The site that is emptied is one of Ga.", "r²SCAN": 4.07, "PBEsol": 3.18, "RPBE": 3.14, "HSE06": 4.65}], "agreement": {"margin": 0.2, "all methods": {"on_each_member's_sign": {"agree": 9, "disagree": 0}, "on_each_pair's_order": {"agree": 32, "disagree": 0, "too_close_to_tell": 4}}, "PBEsol against r²SCAN": {"on_each_member's_sign": {"agree": 9, "disagree": 0}, "on_each_pair's_order": {"agree": 32, "disagree": 0, "too_close_to_tell": 4}, "mean_difference": -0.898, "mean_absolute_difference_as_percent_of_the_mean_size": 11.0, "mean_absolute_difference_in_changes_between_members_as_percent_of_their_mean_size": 5.0}, "RPBE against r²SCAN": {"on_each_member's_sign": {"agree": 9, "disagree": 0}, "on_each_pair's_order": {"agree": 33, "disagree": 0, "too_close_to_tell": 3}, "mean_difference": -0.804, "mean_absolute_difference_as_percent_of_the_mean_size": 9.9, "mean_absolute_difference_in_changes_between_members_as_percent_of_their_mean_size": 5.6}, "HSE06 against r²SCAN": {"on_each_member's_sign": {"agree": 9, "disagree": 0}, "on_each_pair's_order": {"agree": 33, "disagree": 0, "too_close_to_tell": 3}, "mean_difference": 0.33, "mean_absolute_difference_as_percent_of_the_mean_size": 4.0, "mean_absolute_difference_in_changes_between_members_as_percent_of_their_mean_size": 6.0}}}]}